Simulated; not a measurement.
{"formula": "ScTiRuRh", "space_group": "P4mm", "property": "optical response and colour of a metal", "method": {"name": "r²SCAN", "program": "dft", "known_error": "In our tests on 21 metals, its reflectance near 633 nm missed the measured one by 4 percentage points in the median, but by 19 to 28 in copper, TiN and AuAl₂, and in an earlier test by 38 in VN."}, "notes": ["The spectrum is that of independent particles, without local fields or spin–orbit coupling. The free electrons' damping isn't calculated, but taken as 0.1 eV. The transitions between bands are smeared by 0.1 eV, and their lifetimes, which would smooth peaks and dips, are left out.", "A reflectance is a flat surface's at normal incidence, and the colour is that of its mirror reflection in daylight. They and ε are means over polarisations. The film is free-standing and has that mean ε, and the sunlight is AM1.5G. The sphere is far smaller than the wavelength, and a value for a range is a mean over photon energy. The dip is the lowest clear local minimum from 390 to 750 nm, and its place is only rough.", "The lowest plasmon is taken as the first energy at which ε₁ rises through zero with an ε₂ under 2, or under 5 if that zero is sharp. The strongest peak of energy loss can lie far higher. Over 8 eV ε₁ often grazes zero, so the plasmon can be many eV wide, and another zero could have counted. Its energy hasn't been tested against measurement."], "structure": {"cell": {"a": 3.13, "c": 6.319}, "sites": [["Sc", "1a", 0, 0, 0], ["Ti", "1a", 0, 0, 0.4909], ["Ru", "1b", 0.5, 0.5, 0.2658], ["Rh", "1b", 0.5, 0.5, 0.7353]], "relaxed_in": "r²SCAN", "starting_structure": "a calculated one from the Alexandria database"}, "values": {"unscreened_plasma_energy_of_free_electrons_eV": 2.98, "least_unscreened_plasma_energy_over_polarisations_eV": 2.72, "polarisation_of_plasmon_and_onset": "across c", "lowest_plasmon_eV": 10.77, "interband_onset_eV": null, "reflectance_percent": {"450 nm": 50, "550 nm": 49, "633 nm": 50, "650 nm": 50}, "permittivity_at_633_nm": {"ε1": 5.9, "ε2": 19}, "dip_in_reflectance": {"wavelength_nm": 420, "reflectance_percent": 48}, "interband_ε2": {"0.5 eV": 69, "0.75 eV": 47, "1 eV": 43, "1.25 eV": 36, "1.5 eV": 29, "2 eV": 19, "3 eV": 19, "5 eV": 12}, "colour_CIELAB": {"L*": 76, "a*": 1, "b*": -1, "C*": 1}, "sunlight_absorbed_by_an_opaque_piece_percent": 44, "daylight_through_a_10_nm_film_percent": 22, "width_of_hyperbolic_range_eV": 0.0, "absorption_of_a_small_sphere_in_water_um2_per_um3": {"400 to 700 nm": 11, "700 to 1350 nm": 4.6}, "mean_interband_ε2_from_800_to_2500_nm": 43}, "ground_state": {"method": "r²SCAN", "program": "dft", "energy_above_hull_meV_per_atom": 76, "magnetic_order": "none"}, "notes_on_the_results": {"notes": ["The free electrons' plasma energy is 2.98 eV (3.1 across c and 2.7 along c). The plasmon is given for light polarised across c, where the crystal conducts best. That polarisation's ε₁ first rises through zero at 0.80 eV, but with an ε₂ of 43 that is too damped to count as a plasmon. The lowest zero that is sharp, or has little loss, is the plasmon at 10.77 eV.", "Up to 8 eV, the mean ε₂ of the transitions between bands has a local peak of 23 at 3.8 eV. For light polarised across c, the ε₂ of the transitions between bands is already over 1 at 0.3 eV, the lowest energy that is looked at, so no onset is given. A clear window, in which it stays under 1 just above the plasmon, is looked for only where the plasmon lies under 5 eV.", "At 633 nm, depending on the polarisation, it reflects 49% across c and 53% along c, a contrast of 4 points.", "The absorption of a small sphere of it in water has no strong, clear peak between 0.5 and 5 eV, but rises to 40 μm² per μm³ by 5 eV. The sphere's plasmon needs ε₁ near −3.5 and a small ε₂.", "From 1.20 eV to 2.04 eV, ε₁ is negative for one polarisation and positive for another, and that is the widest of several such stretches. But to count as hyperbolic it has to be larger in size than ε₂ in both, and no such range is 0.05 eV wide. Within that stretch it comes nearest at 1.73 eV, where ε is 4.1 + 20i across c and −4.4 + 22i along c."]}, "run_times": {"this_property": ["r²SCAN single point with independent-particle optics (4 atoms, 968 k-points, 484-point k-mesh for the optics, 69 bands, k·p interpolation between the k-points): 25 s on 4 vCPUs (AMD EPYC)."]}}